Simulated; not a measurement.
{"formula": "La5YMg2", "space_group": "I4/mmm", "property": "optical response and colour of a metal", "method": {"name": "r²SCAN", "program": "dft", "known_error": "In our tests on 21 metals, its reflectance near 633 nm missed the measured one by 4 percentage points in the median, but by 19 to 28 in copper, TiN and AuAl₂, and in an earlier test by 38 in VN."}, "notes": ["The spectrum is that of independent particles, without local fields or spin–orbit coupling. The free electrons' damping isn't calculated, but taken as 0.1 eV. The transitions between bands are smeared by 0.1 eV, and their lifetimes, which would smooth peaks and dips, are left out.", "A reflectance is a flat surface's at normal incidence, and the colour is that of its mirror reflection in daylight. They and ε are means over polarisations. The film is free-standing and has that mean ε, and the sunlight is AM1.5G. The sphere is far smaller than the wavelength, and a value for a range is a mean over photon energy.", "r²SCAN misplaces the f levels of La, so the transitions from or to them are unreliable.", "The lowest plasmon is taken as the first energy at which ε₁ rises through zero with an ε₂ under 2, or under 5 if that zero is sharp. The strongest peak of energy loss can lie far higher. Over 8 eV ε₁ often grazes zero, so the plasmon can be many eV wide, and another zero could have counted. Its energy hasn't been tested against measurement."], "values": {"unscreened_plasma_energy_of_free_electrons_eV": 3.13, "least_unscreened_plasma_energy_over_polarisations_eV": 2.98, "polarisation_of_plasmon_and_onset": "none, as they are those of the mean ε", "lowest_plasmon_eV": 10.25, "interband_onset_eV": null, "reflectance_percent": {"450 nm": 66, "550 nm": 66, "633 nm": 67, "650 nm": 67}, "permittivity_at_633_nm": {"ε1": -12, "ε2": 21}, "interband_ε2": {"0.5 eV": 91, "0.75 eV": 60, "1 eV": 37, "1.25 eV": 32, "1.5 eV": 33, "2 eV": 20, "3 eV": 8.0, "5 eV": 3.6}, "plasmonic_quality_−ε1/ε2_at_633_nm": 0.57, "colour_CIELAB": {"L*": 85, "a*": 1, "b*": 0, "C*": 1}, "sunlight_absorbed_by_an_opaque_piece_percent": 32, "daylight_through_a_10_nm_film_percent": 23, "width_of_hyperbolic_range_eV": 0.0, "absorption_of_a_small_sphere_in_water_um2_per_um3": {"400 to 700 nm": 17, "700 to 1350 nm": 4.2}, "mean_interband_ε2_from_800_to_2500_nm": 47}, "structure": {"cell": {"a": 8.264, "c": 7.93}, "sites": [["La", "2a", 0, 0, 0], ["La", "8f", 0.25, 0.25, 0.25], ["Y", "2b", 0, 0, 0.5], ["Mg", "4c", 0, 0.5, 0]], "relaxed_in": "r²SCAN", "starting_structure": "a calculated one from the Alexandria database"}, "ground_state": {"method": "r²SCAN", "program": "dft", "energy_above_hull_meV_per_atom": 86, "magnetic_order": "none"}, "notes_on_the_results": {"notes": ["The free electrons' plasma energy is 3.13 eV (3.2 across c and 3.0 along c). With the transitions between bands, the lowest plasmon lies at 10.25 eV, where the mean ε₁ rises through zero and ε₂, with the free electrons' part, is 0.45.", "The mean ε₂ of the transitions between bands is already over 1 at 0.3 eV, the lowest energy that is looked at, so no onset is given. A clear window, in which it stays under 1 just above the plasmon, is looked for only where the plasmon lies under 5 eV.", "The absorption of a small sphere of it in water has no strong, clear peak between 0.5 and 5 eV, but rises to 136 μm² per μm³ by 5 eV. The sphere's plasmon needs ε₁ near −3.5 and a small ε₂."]}, "run_times": {"this_property": ["r²SCAN single point with independent-particle optics (8 atoms, 6×6×6 k-mesh, 182 bands, k·p interpolation between the k-points): 1.9 min on 4 vCPUs (AMD EPYC)."]}}